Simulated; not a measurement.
{"formula": "MnIn2F8", "space_group": "C2/m", "property": "phonon spectrum", "method": {"name": "harmonic phonons by finite displacements in r²SCAN+U", "program": "The DFT code for the forces and phonopy 4.13 for the interpolation, with our own scripts for the force constants and sums", "known_error": "In our tests of r²SCAN on magnetic insulators, mostly with a U, the highest optical frequency at Γ, without any longitudinal shift, was typically 1% from the measured one and at worst 35% (17 crystals), and the entropy, which lacks the spins' part, up to 22% too low (4)."}, "notes": ["The force constants are from frozen waves at 6 distinct wavevectors, on a superlattice that is at least 10 Å across.", "The LO–TO splitting is from Born charges and ε∞ found by perturbation theory with PBEsol+U, on the crystal as relaxed in PBEsol+U, with a U of 3.9 eV on Mn, so the longitudinal modes and the highest frequency are less sure than the rest.", "The optical frequencies at Γ are without the shift of the longitudinal modes.", "The sums over the modes are given whether or not the crystal survives to each temperature, and leave out anharmonicity, thermal expansion and the spins' part.", "An instability between the calculated wavevectors could be missed, as could a weak one to a uniform strain.", "The Debye temperature is that of a Debye spectrum with the same mean frequency, and can lie far from the usual one, which rests on the sound waves.", "The dispersion's lines are in the reciprocal axes of the conventional cell, and run from Γ up to the wave that doubles the primitive cell. A point with * is interpolated, which is least sure for the lowest branches, and can make a real mode imaginary. At ζ = 0 the longitudinal modes have their shift for that direction.", "Wavevectors q are in the reciprocal axes of the conventional cell.", "The remaining notes are on the crystal's structure and ground state.", "In our tests on five chlorides and bromides, the gap in r²SCAN with a U was up to 1.5 eV too narrow. We have tested no fluoride, whose gap may be several eV too narrow.", "r²SCAN+U can choose the wrong magnetic order, or give one to a crystal that really has none."], "values": {"has_imaginary_modes": false, "highest_frequency_cm-1": 630, "optical_frequencies_at_gamma_cm-1": [70, 78, 84, 118, 122, 134, 137, 178, 193, 205, 206, 212, 225, 228, 230, 255, 288, 290, 292, 300, 331, 364, 368, 400, 411, 417, 446, 470, 565, 571], "highest_longitudinal_frequency_at_gamma_cm-1": 630, "frequencies_at_zone_boundary_cm-1": {"q = (0, 0, 1/2)": [29, 59, 87, 89, 93, 100, 103, 103, 132, 146, 162, 163, 180, 203, 217, 231, 235, 245, 273, 281, 298, 299, 308, 344, 360, 400, 405, 420, 422, 461, 473, 578, 581], "q = (1/2, 1/2, 1/2)": [42, 67, 88, 98, 101, 120, 120, 133, 141, 145, 161, 174, 180, 184, 200, 222, 247, 250, 270, 283, 293, 304, 308, 356, 362, 382, 400, 436, 447, 455, 465, 568, 582], "q = (1, 0, 1/2)": [45, 55, 79, 88, 121, 126, 136, 139, 144, 145, 145, 174, 180, 180, 206, 222, 240, 244, 280, 294, 300, 325, 346, 353, 359, 368, 411, 414, 428, 445, 483, 571, 572], "q = (1/2, 1/2, 0)": [55, 65, 84, 96, 109, 112, 125, 132, 138, 155, 160, 166, 184, 186, 211, 227, 238, 240, 274, 278, 297, 305, 307, 343, 361, 380, 410, 436, 440, 447, 488, 568, 581], "q = (1, 0, 0)": [69, 76, 88, 98, 101, 113, 114, 126, 144, 149, 156, 182, 187, 195, 205, 207, 254, 258, 259, 268, 311, 325, 332, 357, 357, 364, 413, 418, 430, 471, 471, 572, 575]}, "dispersion_cm-1": {"(ζ, 0, 0)": {"ζ = 0": [0, 0, 0, 70, 78, 84, 118, 122, 134, 147, 178, 193, 206, 212, 221, 225, 228, 230, 263, 288, 292, 300, 314, 364, 367, 370, 400, 411, 417, 446, 496, 571, 602], "ζ = 1/2*": [49, 59, 80, 97, 104, 105, 117, 117, 134, 146, 151, 164, 191, 208, 217, 224, 236, 246, 274, 278, 304, 309, 322, 355, 360, 385, 395, 415, 426, 449, 490, 568, 593], "ζ = 1": [69, 76, 88, 98, 101, 113, 114, 126, 144, 149, 156, 182, 187, 195, 205, 207, 254, 258, 259, 268, 311, 325, 332, 357, 357, 364, 413, 418, 430, 471, 471, 572, 575]}, "(0, ζ, 0)": {"ζ = 0": [0, 0, 0, 70, 80, 84, 118, 122, 137, 159, 193, 205, 206, 212, 215, 225, 228, 230, 255, 290, 291, 292, 300, 331, 368, 400, 411, 417, 446, 470, 475, 565, 571], "ζ = 1/2*": [43, 64, 74, 87, 97, 124, 128, 137, 142, 150, 151, 180, 184, 208, 216, 222, 233, 249, 259, 275, 300, 301, 314, 333, 364, 385, 402, 440, 443, 462, 483, 567, 572], "ζ = 1": [69, 76, 88, 98, 101, 113, 114, 126, 144, 149, 156, 182, 187, 195, 205, 207, 254, 258, 259, 268, 311, 325, 332, 357, 357, 364, 413, 418, 430, 471, 471, 572, 575]}, "(0, 0, ζ)": {"ζ = 0": [0, 0, 0, 70, 78, 84, 118, 122, 134, 166, 178, 193, 206, 208, 212, 228, 230, 234, 256, 288, 292, 300, 301, 350, 364, 400, 411, 417, 417, 446, 473, 571, 592], "ζ = 1/4*": [34, 54, 56, 64, 83, 91, 113, 113, 131, 159, 167, 185, 190, 206, 212, 226, 234, 244, 270, 279, 296, 298, 307, 348, 362, 398, 406, 416, 425, 452, 474, 573, 588], "ζ = 1/2": [29, 59, 87, 89, 93, 100, 103, 103, 132, 146, 162, 163, 180, 203, 217, 231, 235, 245, 273, 281, 298, 299, 308, 344, 360, 400, 405, 420, 422, 461, 473, 578, 581]}}, "density_of_states": {"bin_width_cm-1": 40, "percent_of_modes": [1, 7, 12, 12, 10, 9, 8, 10, 5, 6, 7, 6, 1, 0, 6, 0]}, "mean_frequency_cm-1": 260, "mean_frequency_by_element_cm-1": {"Mn": 206, "In": 179, "F": 287}, "debye_temperature_of_the_mean_frequency_K": 498, "widest_gap_cm-1": 67, "branch_groups": [{"branches": 31, "range_cm-1": [0, 496], "kinetic_energy_percent": {"F": 72, "In": 19}}, {"branches": 2, "range_cm-1": [563, 630], "kinetic_energy_percent": {"F": 91}}], "zero_point_energy_meV_per_atom": 48.3, "vibrational_free_energy_meV_per_atom": {"50 K": 48, "100 K": 45, "200 K": 32, "298 K": 10, "600 K": -99, "1000 K": -300}, "vibrational_entropy_J_per_K_mol_atoms": {"50 K": 2.3, "100 K": 7.6, "200 K": 17.8, "298 K": 25.8, "600 K": 41.8, "1000 K": 54.2}, "isochoric_heat_capacity_J_per_K_mol_atoms": {"50 K": 4.7, "100 K": 11.0, "200 K": 18.4, "298 K": 21.4, "600 K": 23.9, "1000 K": 24.6}, "isochoric_specific_heat_at_298_K_J_per_g_K": 0.539, "mean_on_site_force_constant_N_per_m": {"Mn": 171, "In": 310, "F": 116}, "rms_displacement_along_one_axis_at_298_K_Å": {"Mn": 0.092, "In": 0.085, "F": 0.127}, "rms_displacement_along_one_axis_at_0_K_Å": {"Mn": 0.045, "In": 0.035, "F": 0.067}, "rms_displacement_by_axis_at_298_K_Å": {"Mn": {"a": 0.082, "b": 0.105, "c": 0.087}, "In": {"a": 0.073, "b": 0.076, "c": 0.1}, "F": {"a": 0.118, "b": 0.133, "c": 0.13}}}, "structure": {"cell": {"a": 8.867, "b": 6.678, "c": 5.153, "beta": 104.16}, "sites": [["Mn", "2a", 0, 0, 0], ["In", "4i", 0.3201, 0, 0.5631], ["F", "4i", 0.1661, 0, 0.7964], ["F", "4i", 0.4361, 0, 0.252], ["F", "8j", 0.1455, 0.1939, 0.2988]], "relaxed_in": "r²SCAN+U (U = 1.7 eV on Mn)", "starting_structure": "a calculated one from the Alexandria database"}, "ground_state": {"method": "r²SCAN+U", "program": "dft", "energy_above_hull_meV_per_atom": 21, "magnetic_order": "antiferromagnetic"}, "notes_on_the_results": {"notes": ["The zone's boundary is listed only where a wave doubles the cell. The softest mode there has 99% of its kinetic energy on F. F moves furthest.", "The forces are those of its calculated antiferromagnetic order at 0 K."]}, "run_times": {"this_property": ["r²SCAN+U single point, 92 runs (spin-polarised): from 26 s (22 atoms, 96 k-points) to 60 s (44 atoms, 48 k-points) on 16 vCPUs (AMD EPYC), summing to 62 min.", "PBEsol+U single point (22 atoms, 36 k-points, spin-polarised): 12 s on 4 vCPUs (AMD EPYC).", "PBEsol+U single point (22 atoms, 144 k-points, spin-polarised): 11 s on 16 vCPUs (AMD EPYC).", "PBEsol+U relaxation (22 atoms, 36 k-points, spin-polarised, 6 steps): 12 s on 16 vCPUs (AMD EPYC).", "PBEsol+U single point with band energies, 2 runs (22 atoms, 144 k-points, spin-polarised): 14 s (bands at 10 k-points) and 21 s (bands at 75 k-points) on 16 vCPUs (AMD EPYC).", "PBEsol+U DFPT permittivity and Born charges with their ground state (22 atoms, 48 k-points, further k-points of its own for the field's response, spin-polarised): 38 s on 16 vCPUs (AMD EPYC).", "phonopy, phonon spectrum and thermal properties from given force constants (11 atoms): 4 s on 4 vCPUs (AMD EPYC).", "phonopy, phonon density of states from given force constants (11 atoms): 3 s on 4 vCPUs (AMD EPYC).", "phonopy, phonon dispersion from given force constants (11 atoms): 2 s on 4 vCPUs (AMD EPYC).", "Together these used 17 vCPU-hours."]}}